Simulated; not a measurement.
{"material": "amorphous SiO₂/largely crystalline HfO₂ with an oxide layer of 75% Ti and 25% Mo", "family": "dipole layers between amorphous silica and largely crystalline hafnia", "design": {"dopant": "Ti", "codopant": "Mo", "share": 25}, "added_cations_1e14_per_cm2": {"Mo": 1.81, "Ti": 5.44}, "method": "Learned potentials made this structure. NEP89 quenched the two films, and PET-MAD relaxed them, and then, with every mass set to 25 u, melted the middle of the stack at 5000 K, held it at 3200 K for 4.5 ps, cooled it to 1400 K in 9 ps and then to 100 K, and relaxed it. r²SCAN at 500 eV (PAW, Γ point, dipole correction) then relaxed it for up to 12 steps, towards 0.12 eV/Å. Atoms tagged 0 stayed where the potentials put them, and those tagged 2 moved as one body. The undoped stacks' and crystalline oxides' values were calculated beforehand in the DFT code, with the same PAW files. A threshold shift is the vacuum step of a blank, which is the same stack with a layer of HfO₂, less this stack's.", "check_against_measurements": "This method missed its check: for six elements, differences between mean shifts were 0.32 V off, where 0.25 was allowed and predicting no change gives 0.44. That supports a large change's direction, and not its size. The other quantities are unchecked. No measured shift was compared for Mo. Measured with Ti alone, in other stacks: about +0.25 V for 1 nm of its oxide (Maeng et al., Applied Physics Letters 96, 082905, 2010).", "limits": "There is no silicon channel, gate metal or fixed charge, and the layer was put at the interface by hand. The potentials have no explicit long-range electrostatics. PET-MAD's energies favour large dipoles more than r²SCAN's do, so it probably exaggerates differences between layers. The slab's free faces can set its gap. The melt's height is fixed by an assumed volume for each oxide, which the added thickness mostly repeats.", "note": "This is one small glass. Its step scatters from glass to glass by 0.6 to 1.2 V, depending on the layer, so only the mean of many is a prediction. A state's shares are as the DFT code divides it among the atoms, and another division would give other shares.", "zero_of_the_shifts": "The blank only adds HfO₂ to HfO₂, which should shift nothing, yet its vacuum step lies 0.26 ± 0.05 V from that of the stack with no layer, for an unknown cause. So the zero of these shifts is unsure by about that much, and those from the blank were mostly more negative than the measured ones. This layer's mean shift is negative from the blank and positive from the stack with no layer, so the calculation doesn't show which way it moves a threshold.", "threshold_shift_of_all_cells_V": {"mean": -0.128, "standard_error": 0.061, "cells": 125, "mean_from_the_stack_with_no_layer": 0.131}, "r2SCAN": {"vacuum_step_hafnia_less_silica_eV": -2.622, "slab_gap_eV": 2.659, "highest_filled_state_shares": {"Si": 0.02, "O": 0.95, "Hf": 0.0, "Mo": 0.0, "Ti": 0.03}, "lowest_empty_state_shares": {"Si": 0.0, "O": 0.37, "Hf": 0.01, "Mo": 0.51, "Ti": 0.11}, "threshold_shift_V": 0.6, "largest_force_left_eV_per_angstrom": 0.415, "dopants": {"Mo": {"effective_coordination_number": 3.4, "oxygen_bond_angstrom": 1.751, "share_of_its_oxygens_on_Si": 0.14, "share_of_its_oxygens_on_Hf": 0.29}, "Ti": {"effective_coordination_number": 4.18, "oxygen_bond_angstrom": 1.86, "share_of_its_oxygens_on_Si": 0.65, "share_of_its_oxygens_on_Hf": 0.22}}, "Si_O_Si_bridges": 40, "oxygens_on_one_Si": 16, "O_O_bonds": 0}, "structure_from_the_learned_potentials": {"cell_angstrom": [10.5, 10.5, 30.0], "elements": "Si O Si O Si O Si Si O O O Si O Si O O O Si O O O O Si O Si O O O O Si O O O O O O Si Si Si Si Si O O O O O Si O O O O O O O O O Si O O O Si Si O O O Si O Si O O Si Si O O Hf Hf O O Hf O Hf O O O O Hf Hf O Hf O Hf O O Hf O O O O O Hf O Hf O O O O Hf O O O O Hf O O Hf O O Hf Hf O O Hf O Hf Hf O Hf O O O Hf O O O Hf O O O O O O Hf Hf O O O O O O Mo O O O Mo Ti O O O Ti Ti O Ti O O O Ti O Ti O O", "tags": "01010000111111011111110110011001001011101000011110000010000101001101001012122112212112211222111221112121111122121111221112221212122122122212122211111111111111111111111111", "positions_angstrom": [[3.743, 9.258, 7.466], [2.652, 2.885, 10.408], [0.996, 9.025, 6.625], [6.2, 9.833, 11.111], [5.669, 6.847, 7.632], [3.729, 0.395, 7.68], [1.188, 6.043, 6.305], [9.689, 3.949, 6.074], [6.218, 0.794, 13.354], [7.948, 9.235, 12.89], [3.413, 5.048, 14.721], [8.718, 1.079, 9.486], [1.158, 7.604, 10.538], [2.437, 3.895, 14.084], [6.398, 7.084, 9.057], [9.491, 0.05, 14.845], [3.328, 2.505, 14.118], [3.032, 9.519, 13.694], [0.291, 4.453, 10.043], [8.707, 10.244, 10.38], [7.211, 5.386, 10.902], [7.083, 3.106, 12.067], [3.985, 4.706, 6.427], [8.881, 6.212, 13.185], [5.34, 0.358, 12.069], [5.349, 4.508, 5.501], [6.988, 3.467, 7.335], [9.004, 2.326, 10.465], [8.801, 1.335, 12.968], [10.188, 5.199, 8.74], [9.614, 4.097, 7.701], [3.972, 9.035, 14.924], [8.946, 6.193, 9.024], [3.477, 3.138, 6.665], [0.01, 9.362, 12.504], [4.702, 2.614, 8.747], [6.228, 4.441, 11.758], [4.174, 2.229, 15.522], [4.259, 2.773, 10.295], [4.295, 1.884, 7.362], [8.578, 2.571, 11.997], [2.595, 9.152, 6.317], [4.532, 5.652, 7.677], [8.241, 4.316, 5.368], [0.747, 9.041, 8.235], [1.773, 4.375, 12.683], [1.277, 8.722, 11.76], [6.77, 7.114, 18.694], [5.864, 6.853, 15.019], [8.18, 1.117, 6.33], [0.695, 7.567, 5.958], [9.844, 1.242, 8.34], [0.072, 10.287, 6.136], [0.232, 5.026, 5.488], [1.793, 9.874, 10.667], [2.716, 5.594, 5.902], [6.854, 4.629, 6.183], [5.634, 1.477, 6.55], [7.288, 1.22, 8.741], [4.918, 4.137, 10.876], [9.772, 1.103, 6.688], [5.137, 9.699, 15.826], [5.046, 8.304, 7.13], [3.22, 8.6, 8.859], [8.074, 7.828, 10.818], [7.666, 6.581, 9.928], [6.85, 6.189, 6.693], [1.735, 8.757, 9.478], [0.929, 5.877, 7.916], [10.278, 2.436, 5.89], [7.724, 9.303, 11.287], [7.044, 1.832, 7.245], [6.628, 10.352, 18.953], [3.013, 3.292, 22.619], [5.543, 1.586, 19.315], [1.764, 6.784, 24.205], [5.868, 5.038, 24.629], [9.388, 6.73, 18.918], [2.906, 10.484, 20.517], [0.618, 5.035, 24.632], [1.765, 3.286, 24.205], [4.198, 1.614, 20.958], [8.262, 3.286, 22.619], [5.405, 3.264, 15.505], [9.338, 10.305, 18.95], [9.676, 8.534, 23.101], [7.014, 3.287, 24.206], [4.29, 6.726, 19.052], [2.878, 3.366, 20.438], [0.62, 8.535, 24.625], [4.427, 8.538, 23.101], [5.542, 10.288, 22.816], [4.234, 4.987, 20.931], [5.516, 4.962, 18.975], [4.307, 3.3, 18.983], [0.62, 1.537, 24.628], [8.262, 6.789, 22.618], [9.375, 1.467, 20.95], [0.471, 1.774, 17.293], [5.374, 8.643, 19.223], [3.061, 5.04, 24.577], [7.969, 6.846, 20.429], [0.29, 6.783, 22.816], [6.874, 1.572, 20.818], [3.89, 8.574, 20.871], [8.362, 6.928, 16.304], [7.974, 10.312, 20.505], [9.413, 8.524, 20.903], [0.292, 3.287, 22.815], [3.011, 10.286, 22.617], [0.251, 5.206, 17.275], [9.677, 5.034, 23.102], [1.684, 4.994, 20.867], [9.372, 5.116, 20.986], [0.104, 1.419, 19.231], [1.356, 7.09, 19.502], [8.312, 1.54, 24.577], [1.763, 10.285, 24.202], [10.475, 8.562, 19.138], [1.341, 9.971, 19.416], [4.168, 10.435, 19.012], [9.677, 1.537, 23.101], [5.869, 1.536, 24.63], [7.013, 6.787, 24.204], [8.07, 3.305, 20.47], [3.062, 8.537, 24.576], [2.988, 6.638, 20.546], [3.061, 1.538, 24.57], [6.911, 5.106, 20.468], [8.308, 5.038, 24.574], [4.427, 5.038, 23.102], [9.644, 3.305, 19.206], [8.312, 8.537, 24.577], [8.261, 10.288, 22.62], [0.234, 5.119, 19.451], [5.541, 3.287, 22.817], [3.012, 6.787, 22.618], [5.87, 8.539, 24.628], [1.67, 3.734, 18.728], [0.288, 10.286, 22.815], [6.795, 8.553, 20.766], [4.429, 1.537, 23.1], [7.015, 10.287, 24.206], [5.541, 6.789, 22.814], [5.795, 4.98, 13.212], [9.653, 3.751, 12.428], [6.791, 3.178, 18.846], [1.682, 1.692, 20.5], [3.035, 2.644, 16.632], [9.814, 4.973, 13.818], [4.685, 0.761, 16.037], [0.299, 6.465, 14.886], [6.698, 9.624, 15.43], [10.099, 6.702, 16.478], [1.116, 3.284, 11.276], [5.74, 5.425, 16.993], [1.831, 10.496, 14.179], [0.274, 8.205, 17.086], [5.216, 5.045, 14.919], [7.765, 10.491, 14.114], [0.783, 1.781, 12.227], [1.376, 3.226, 16.897], [2.328, 8.262, 12.91], [1.09, 3.774, 15.047], [4.872, 1.556, 11.12], [6.432, 7.117, 16.628], [8.822, 4.36, 15.044], [0.154, 0.413, 13.463], [5.217, 8.637, 17.131], [3.993, 10.173, 12.593]]}, "structure_after_r2SCAN": {"cell_angstrom": [10.5, 10.5, 30.0], "elements": "Si O Si O Si O Si Si O O O Si O Si O O O Si O O O O Si O Si O O O O Si O O O O O O Si Si Si Si Si O O O O O Si O O O O O O O O O Si O O O Si Si O O O Si O Si O O Si Si O O Hf Hf O O Hf O Hf O O O O Hf Hf O Hf O Hf O O Hf O O O O O Hf O Hf O O O O Hf O O O O Hf O O Hf O O Hf Hf O O Hf O Hf Hf O Hf O O O Hf O O O Hf O O O O O O Hf Hf O O O O O O Mo O O O Mo Ti O O O Ti Ti O Ti O O O Ti O Ti O O", "tags": "01010000111111011111110110011001001011101000011110000010000101001101001012122112212112211222111221112121111122121111221112221212122122122212122211111111111111111111111111", "positions_angstrom": [[3.743, 9.258, 7.466], [2.894, 3.204, 10.605], [0.996, 9.025, 6.625], [6.217, 9.982, 11.175], [5.669, 6.847, 7.632], [3.729, 0.395, 7.68], [1.188, 6.043, 6.305], [9.689, 3.949, 6.074], [6.302, 0.986, 13.372], [8.013, 9.394, 12.91], [3.49, 5.789, 14.702], [8.713, 1.268, 9.515], [1.242, 7.783, 10.655], [2.527, 4.592, 14.169], [6.398, 7.084, 9.057], [9.574, 0.255, 14.839], [3.369, 3.19, 14.242], [3.104, 10.021, 13.67], [0.335, 4.488, 10.042], [8.762, 10.537, 10.54], [7.394, 5.727, 11.102], [7.184, 3.494, 12.337], [3.985, 4.706, 6.427], [9.793, 6.75, 12.637], [5.442, 0.625, 12.056], [5.349, 4.508, 5.501], [6.988, 3.467, 7.335], [8.831, 2.588, 10.464], [8.869, 1.602, 12.989], [10.188, 5.199, 8.74], [9.614, 4.097, 7.701], [4.102, 9.694, 14.9], [8.946, 6.193, 9.024], [3.477, 3.138, 6.665], [0.124, 9.667, 12.509], [4.702, 2.614, 8.747], [6.335, 4.769, 11.827], [4.235, 2.968, 15.64], [4.469, 3.019, 10.287], [4.295, 1.884, 7.362], [8.63, 2.88, 12.044], [2.595, 9.152, 6.317], [4.532, 5.652, 7.677], [8.241, 4.316, 5.368], [0.747, 9.041, 8.235], [1.744, 4.859, 12.767], [1.388, 9.0, 11.771], [6.761, 8.042, 18.787], [5.96, 7.509, 15.002], [8.18, 1.117, 6.33], [0.695, 7.567, 5.958], [9.844, 1.242, 8.34], [0.072, 10.287, 6.136], [0.232, 5.026, 5.488], [1.838, 10.064, 10.572], [2.716, 5.594, 5.902], [6.854, 4.629, 6.183], [5.634, 1.477, 6.55], [7.288, 1.22, 8.741], [5.194, 4.401, 10.748], [9.772, 1.103, 6.688], [5.189, 10.41, 15.846], [5.046, 8.304, 7.13], [3.22, 8.6, 8.859], [8.138, 8.126, 10.604], [7.725, 6.754, 9.916], [6.85, 6.189, 6.693], [1.752, 8.845, 9.481], [0.929, 5.877, 7.916], [10.278, 2.436, 5.89], [7.768, 9.503, 11.299], [7.044, 1.832, 7.245], [6.613, 11.315, 19.05], [2.982, 4.29, 22.728], [5.559, 2.566, 19.437], [1.733, 7.782, 24.314], [5.836, 6.037, 24.738], [9.371, 7.684, 19.042], [2.901, 11.464, 20.604], [0.586, 6.033, 24.741], [1.734, 4.285, 24.314], [4.195, 2.593, 21.07], [8.231, 4.284, 22.728], [5.454, 4.02, 15.636], [9.304, 11.258, 19.018], [9.645, 9.533, 23.21], [6.983, 4.285, 24.315], [4.275, 7.69, 19.172], [2.893, 4.368, 20.536], [0.589, 9.533, 24.735], [4.396, 9.537, 23.21], [5.51, 11.286, 22.925], [4.22, 5.987, 21.059], [5.541, 5.958, 19.086], [4.341, 4.285, 19.11], [0.588, 2.535, 24.737], [8.23, 7.788, 22.728], [9.375, 2.426, 21.061], [0.516, 2.757, 17.446], [5.364, 9.588, 19.287], [3.029, 6.038, 24.686], [7.968, 7.818, 20.53], [0.259, 7.781, 22.925], [6.883, 2.541, 20.928], [3.876, 9.561, 20.973], [8.358, 7.712, 16.334], [7.961, 11.255, 20.598], [9.392, 9.512, 20.984], [0.261, 4.285, 22.924], [2.98, 11.284, 22.727], [0.222, 6.092, 17.332], [9.646, 6.033, 23.211], [1.667, 5.974, 20.967], [9.375, 6.099, 21.094], [0.09, 2.332, 19.361], [1.337, 8.079, 19.608], [8.28, 2.538, 24.686], [1.732, 11.283, 24.312], [10.446, 9.499, 19.14], [1.285, 10.928, 19.584], [4.154, 11.414, 19.105], [9.646, 2.536, 23.21], [5.838, 2.535, 24.74], [6.982, 7.786, 24.313], [8.09, 4.289, 20.571], [3.03, 9.535, 24.685], [2.963, 7.629, 20.651], [3.03, 2.537, 24.68], [6.914, 6.077, 20.598], [8.277, 6.036, 24.683], [4.396, 6.036, 23.211], [9.702, 4.268, 19.348], [8.281, 9.536, 24.686], [8.23, 11.287, 22.729], [0.235, 6.108, 19.526], [5.509, 4.286, 22.926], [2.98, 7.786, 22.728], [5.838, 9.538, 24.737], [1.783, 4.821, 18.781], [0.257, 11.284, 22.924], [6.766, 9.518, 20.854], [4.398, 2.535, 23.209], [6.984, 11.285, 24.315], [5.509, 7.787, 22.923], [5.736, 5.439, 13.175], [9.742, 4.028, 12.496], [6.827, 4.15, 18.968], [1.7, 2.697, 20.544], [3.112, 3.404, 16.76], [10.182, 5.454, 13.627], [4.78, 1.479, 16.021], [0.368, 7.282, 14.895], [6.769, 10.112, 15.567], [10.129, 7.549, 16.424], [1.287, 3.568, 11.335], [5.75, 6.307, 17.1], [1.88, 10.946, 14.183], [0.28, 9.047, 17.133], [5.304, 5.747, 14.892], [7.865, 10.716, 14.093], [0.837, 2.069, 12.153], [1.487, 4.148, 17.042], [2.48, 8.691, 12.939], [1.184, 4.608, 15.147], [5.223, 1.89, 11.119], [6.465, 7.956, 16.63], [8.937, 5.335, 14.784], [0.203, 0.706, 13.447], [5.159, 9.45, 17.211], [3.963, 10.705, 12.506]]}, "run_times": ["melt and quench of 2 cells with the learned potential PET-MAD, 64 runs (170 atoms): 2,052 to 5,872 s each on 4 vCPUs (AMD EPYC, Intel Xeon).", "r²SCAN relaxation, 127 runs (170 atoms): 117 to 719 s each on 16 vCPUs (AMD EPYC, Intel Xeon).", "HSE06 single point, 4 runs (170 atoms): 478 to 1,026 s each on 16 vCPUs (AMD EPYC, Intel Xeon)."]}